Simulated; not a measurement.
{"formula": "Sm2Ti2O5S2", "space_group": "I4/mmm", "property": "orbital make-up of the electronic states", "method": {"name": "r²SCAN, with Löwdin's projections of the states", "program": "our DFT code", "known_error": "In our tests on 61 crystals, our DFT code and VASP agreed within 0.05 eV on a centre and 1 point on a share nine times in ten, but another choice of orbitals often changes a share by 10 to 60% of itself, and typically moves a centre by 0.1 eV, or by 0.3 for an early metal's d and 0.7 for a metal's p."}, "notes": ["Our DFT code projects the states on free atoms' orbitals, made orthogonal by Löwdin's method, and our own script averages over energy, so counts and shares are approximate.", "A shell's centre is the mean energy of the middle 80% of its filled states, over all its element's atoms, and its marks are the means around their 10% and 90% points. Its count includes its share of the bonds, so a formally empty shell has one too.", "What a shell has below the lowest energy that is counted, as in the 2s bands of N, O and F, is left out, so its count can be short.", "Energies are from the valence-band top, and states are counted down to −12 eV. A shell may have gaps between its marks, so its centre is a mean and needn't be a level. Weight in a distant band can pull a mark far out, and the centre too.", "The shares of the highest filled and the lowest empty state are means over any states that are degenerate with them. Those within 0.3 eV can differ, since a flatter band nearby can outweigh that state.", "The rest of the states lies in shells that aren't named, such as most elements' outer s, or in no orbital, as between the atoms. Most metals' empty p shells aren't projected on, so their neighbours' counts and shares take in part of that weight.", "The d shell of Sm is wide enough to take in part of the neighbours' states, so its weight in the filled states can be too high.", "The remaining notes are on the crystal's structure and ground state.", "Sm is calculated as trivalent, with its 4f electrons held in the core, so their moment and levels are left out. Its PAW file is pslibrary's, regenerated with an added f projector that was set by agreement with VASP.", "Sm's empty 4f level may really lie below the conduction band, and narrow the gap.", "The gap in r²SCAN is typically 20 to 30% too narrow, by our tests."], "structure": {"cell": {"a": 3.816, "c": 23.136}, "sites": [["Sm", "4e", 0, 0, 0.3344], ["Ti", "4e", 0, 0, 0.0776], ["O", "2a", 0, 0, 0], ["O", "8g", 0, 0.5, 0.0972], ["S", "4e", 0, 0, 0.2038]], "relaxed_in": "r²SCAN", "starting_structure": "a measured one from the Crystallography Open Database"}, "values": {"filled_shells": {"Sm 5d": {"electrons_per_atom": 1.6, "centre_eV": -3.51, "lower_mark_eV": -9.6, "upper_mark_eV": -1.1}, "Ti 3d": {"electrons_per_atom": 2.0, "centre_eV": -4.74, "lower_mark_eV": -5.5, "upper_mark_eV": -2.9}, "O 2p": {"electrons_per_atom": 4.9, "centre_eV": -3.91, "lower_mark_eV": -5.4, "upper_mark_eV": -2.1}, "S 3p": {"electrons_per_atom": 4.7, "centre_eV": -1.69, "lower_mark_eV": -3.6, "upper_mark_eV": -0.6}}, "shares_within_0.3_eV_of_the_valence_band_top_percent": {"S 3p": 81, "O 2p": 10, "Sm 5d": 3, "Ti 3d": 1, "the rest": 5}, "shares_within_0.3_eV_of_the_conduction_band_bottom_percent": {"Ti 3d": 94, "O 2p": 3, "Sm 5d": 3}, "shares_of_the_highest_filled_state_percent": {"S 3p": 90, "O 2p": 5, "Sm 5d": 2, "the rest": 2}, "shares_of_the_lowest_empty_state_percent": {"Ti 3d": 97, "Sm 5d": 3}}, "ground_state": {"method": "r²SCAN", "program": "our DFT code", "energy_above_hull_meV_per_atom": 0, "magnetic_order_without_4f_moments": "none"}, "run_times": {"this_property": ["Our DFT code, r²SCAN single point with density of states (11 atoms, 7×7×7 k-mesh, 15×15×15 k-mesh for the density of states): 19 s on 16 vCPUs (AMD EPYC)."]}}